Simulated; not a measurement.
{"formula": "ScZr3Sn2C2", "space_group": "P3m1", "property": "plasma frequency and Fermi velocity", "method": {"name": "r²SCAN", "program": "The DFT code and BoltzTraP2 26.3.1", "known_error": "In our tests on 28 metals, its plasma frequencies missed the measured ones by 13% in the median and were mostly too high, most of all in the magnets Fe and FeSn, at 1.7 and 2.6 times the measured."}, "notes": ["BoltzTraP2 interpolated the bands from 423 irreducible k-points. The sums over the Fermi surface are at 300 K, without spin–orbit coupling. The plasma frequency is Drude's, unscreened. All electrons are taken to have one mean free path λ, which isn't calculated. Correlations that make electrons heavier are left out."], "structure": {"cell": {"a": 3.377, "c": 14.667}, "sites": [["Sc", "1a", 0, 0, 0], ["Zr", "1a", 0, 0, 0.3337], ["Zr", "1b", "1/3", "2/3", 0.5029], ["Zr", "1b", "1/3", "2/3", 0.833], ["Sn", "1a", 0, 0, 0.6684], ["Sn", "1b", "1/3", "2/3", 0.1674], ["C", "1c", "2/3", "1/3", 0.418], ["C", "1c", "2/3", "1/3", 0.9161]], "relaxed_in": "r²SCAN", "starting_structure": "a calculated one from the Open Quantum Materials Database"}, "values": {"plasma_frequency_eV": 4.17, "rms_fermi_velocity_1e5_m_per_s": 5.85, "resistivity_times_mean_free_path_1e-16_ohm_m2": 17.5, "lowest_plasma_frequency_eV": 2.66, "highest_plasma_frequency_eV": 4.75, "resistivity_times_mean_free_path_along_best_axis_1e-16_ohm_m2": 14.2, "resistivity_times_mean_free_path_along_worst_axis_1e-16_ohm_m2": 33.1}, "ground_state": {"method": "r²SCAN", "program": "dft", "energy_above_hull_meV_per_atom": 24, "magnetic_order": "none"}, "notes_on_the_results": {"notes": ["The plasma frequency is 4.75 eV in the ab plane and 2.66 along c, with a root mean square of 4.17. On their own k-mesh, these sums have 0.35 states per eV and atom at the Fermi level.", "The resistivity times λ is 14.2 × 10⁻¹⁶ Ω m² in the ab plane and 33.1 along c, with a harmonic mean of 17.5."]}, "run_times": {"this_property": ["r²SCAN single point with band energies (8 atoms, 432 k-points, bands at 88 k-points): 21 s on 4 vCPUs (AMD EPYC).", "r²SCAN single point with band energies, 4 runs (8 atoms, 432 k-points): from 12 s (bands at 180 k-points) to 17 s (bands at 320 k-points) on 16 vCPUs (AMD EPYC), summing to 56 s.", "BoltzTraP2, band interpolation and Boltzmann transport, 3 runs (8 atoms, 6 bands): from 5 s (88 irreducible k-points) to 6 s (423 irreducible k-points) on 4 vCPUs (AMD EPYC), summing to 17 s.", "Together these used 17 vCPU-minutes."]}}